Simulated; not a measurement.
{"formula": "C14H16O4S", "space_group": "P-1", "property": "refractive index and optical absorption", "method": {"name": "r²SCAN+rVV10 by independent particles, moved to HSE06's gap, without excitons, local fields, phonons or spin–orbit coupling", "program": "dft", "known_error": "In our tests on three crystals of molecules or rare-gas atoms the refractive index was 6 to 9% too high, partly because their relaxed cells are denser than the measured ones."}, "notes": ["Local fields, which are strong in a molecule or a molecular ion, would lower the index most along its bonds, and can halve the birefringence, though they hardly changed a carbonate's.", "The onsets rest on HSE06's gap, which is too narrow in such crystals, and leave out excitons, which lower a real edge and so take back much of that error, or reverse it. In our two tests, that gap lay 0.3 and 0.4 eV above the measured edge of absorption.", "Coordinates of k are in the reciprocal axes of the conventional cell.", "The remaining notes are on the crystal's structure and ground state.", "In a crystal of molecules, the gap in r²SCAN+rVV10 was typically 35 to 45% narrower than by G₀W₀ in our tests."], "caution": "Some of these results are doubtful; see the notes after them.", "values": {"refractive_index_at_long_wavelengths": 1.74, "electronic_permittivity": 3.04, "refractive_index_at_589_nm": 1.78, "refractive_index_at_589_nm_by_polarisation": {"at 19° from a": 1.62, "at 30° from c": 1.8, "at 9° from b": 1.9}, "birefringence_at_long_wavelengths": 0.243, "birefringence_at_589_nm": 0.281, "abbe_number": 27, "onset_of_direct_absorption_at_1_per_μm_eV": 4.35, "onset_above_band_gap_eV": 0.04, "onset_of_direct_absorption_at_10_per_μm_eV": 4.69, "direct_absorption_at_589_nm_per_μm": 0, "efficiency_of_an_ideal_solar_cell_0.5_μm_thick_by_direct_absorption_percent": 0.0}, "structure": {"cell": {"a": 7.937, "b": 8.689, "c": 10.209, "alpha": 106.92, "beta": 91.88, "gamma": 111.7}, "sites": [["C", "2i", 0.0479, -0.0093, 0.1993], ["C", "2i", 0.0959, 0.7175, 0.2867], ["C", "2i", 0.1446, 0.036, 0.3407], ["C", "2i", 0.1693, 0.6988, 0.1505], ["C", "2i", 0.1692, 0.9021, 0.3839], ["C", "2i", 0.1979, 0.5404, 0.0888], ["C", "2i", 0.1996, 0.8115, 0.0753], ["C", "2i", 0.2133, 0.3671, 0.435], ["C", "2i", 0.2183, 0.1989, 0.4391], ["C", "2i", 0.2611, 0.9632, 0.5163], ["C", "2i", 0.3098, 0.8671, 0.6004], ["C", "2i", 0.3884, 0.6885, 0.9515], ["C", "2i", 0.4278, 0.6472, 0.8052], ["C", "2i", 0.4393, 0.2143, 0.9419], ["H", "2i", 0.0238, 0.0987, 0.181], ["H", "2i", 0.0548, 0.3345, 0.7323], ["H", "2i", 0.0819, 0.1237, 0.8248], ["H", "2i", 0.1111, 0.3981, 0.4949], ["H", "2i", 0.1307, 0.6326, 0.333], ["H", "2i", 0.1785, 0.3612, 0.3289], ["H", "2i", 0.2306, 0.8591, 0.6858], ["H", "2i", 0.2997, 0.5823, 0.7324], ["H", "2i", 0.2831, 0.7339, 0.5355], ["H", "2i", 0.3457, 0.4768, 0.4792], ["H", "2i", 0.3584, 0.2938, 0.9574], ["H", "2i", 0.3599, 0.0899, 0.9562], ["H", "2i", 0.4554, 0.93, 0.6453], ["H", "2i", 0.5034, 0.5628, 0.7906], ["H", "2i", 0.4721, 0.1911, 0.8372], ["H", "2i", 0.5129, 0.7681, 0.7872], ["O", "2i", 0.1516, 0.4141, 0.1294], ["O", "2i", 0.1598, 0.9503, 0.0942], ["O", "2i", 0.2771, 0.5273, 0.9704], ["O", "2i", 0.28, 0.7926, 0.9622], ["S", "2i", 0.318, 0.1865, 0.5865]], "relaxed_in": "r²SCAN+rVV10", "starting_structure": "a measured one from the Crystallography Open Database"}, "ground_state": {"method": "r²SCAN+rVV10", "program": "dft", "energy_above_hull_meV_per_atom": 180, "magnetic_order": "none"}, "notes_on_the_results": {"notes": ["Every transition is moved up by 0.80 eV, which makes the least direct gap 4.34 eV, as in HSE06. The band gap in HSE06 is 4.31 eV, and without phonons nothing is absorbed between the two.", "The transition across r²SCAN+rVV10's least direct gap, at the zone-boundary point k = (0.5, −0.5, 0), is weak: its Kane energy 2|p|²/m is 0.11 eV, as a mean over polarisations. The first transition at that point whose mean Kane energy is 1 eV or more lies 0.41 eV higher.", "Some polarisation reaches 1 per μm at 4.34 eV, but from 4.46 to 4.65 eV none does, and only at 4.79 eV do they all. The first polarisation lies at 13° from b and the last at 38° from a, 84° apart. In between, the strongest absorption falls back to 0.00 per μm, at 4.57 eV.", "Up to 11 eV, the mean ε₂, smoothed by 0.1 eV, has 5 peaks, of which the lowest in energy and the most prominent are 2.7 at 4.8 eV, 2.7 at 5.2 eV, 2.9 at 5.7 eV and 1.6 at 6.4 eV.", "A weaker band lies below the main absorption, and the onset at 1 per μm may be either's."]}, "run_times": {"this_property": ["HSE06 single point with band energies (70 atoms, 12 k-points, bands at 6 k-points): 19 s on 32 vCPUs (AMD EPYC).", "r²SCAN+rVV10 single point with independent-particle optics (70 atoms, 36 k-points, 260 bands, k·p interpolation between the k-points): 61 s on 16 vCPUs (AMD EPYC).", "r²SCAN+rVV10 single point with independent-particle optics (70 atoms, 36 k-points, 1 k-point for the optics, 102 empty bands): 37 s on 16 vCPUs (AMD EPYC).", "Together these used 36 vCPU-minutes."]}}